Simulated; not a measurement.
{"step": "Hf(N(CH3)2)* + H* → Hf* + HN(CH3)2*", "face": "HfSi(210)", "about": "Part of a network of reactions for the thermal atomic layer deposition of HfSi on itself. The slab was cut from the crystal at rev-vdW-DF2's lattice (a = 6.878, b = 3.778, c = 5.234 Å), and is 6.0 Å thick, with its lowest 42% of atoms held and Si outermost. In rev-vdW-DF2 it had the lowest surface energy of 39 endings of 9 low-index faces that aren't polar, each in its smallest cell, at chemical potentials midway between those of the film's equilibria with its two neighbouring solids. In rev-vdW-DF2's tests of this slab with Cl, CO and an adatom, a finer k-mesh than the energies' moved an energy of adsorption by up to 0.004 eV (0.2%), a wider cell (where the site was the same) by 0.009 eV (0.5%), and more held layers by 0.07 eV (4.1%), where the percentages are of those energies' mean size.", "method": "Plane-wave PAW DFT in our DFT code. rev-vdW-DF2 made the structures and vibrations, from starts that learned potentials proposed, and r²SCAN+rVV10, optB88-vdW and RPBE are single points on those structures. optB88-vdW is close kin to rev-vdW-DF2, so their agreement shows little, and RPBE has no dispersion, so it binds large fragments too weakly. A star marks what is adsorbed. Each fragment is alone in its cell on a clean face, where a film that grows is crowded and rough. Energies are electronic, with no zero-point energy unless they say so. The slab is Hf24Si24, with its lowest 20 atoms held, in a cell of 1.07 nm² by 25 Å, with a dipole correction. Its k-mesh is 2×2 shifted for structures and 3×3 for energies, which are extrapolated from a Gaussian smearing of 0.2 eV. Each energy had a search for lower electronic states. rev-vdW-DF2's also tested for a magnet, and the other methods have spin only where it found one. Wavenumbers are with the slab held still, so by the reduced mass the stretch of a bond to one of its atoms is too low, by up to about half where that atom is much the lighter. Reactants and products are each at their lowest found, and apart, from runs that aren't among those timed here. Atoms count as bonded within 1.22 times the sum of their covalent radii plus 0.1 Å, and hollows of different stacking aren't told apart.", "search": "The learned potential PET-MAD began 18 scans and 40 guesses with the bonds half made, and refined the lowest, which it also tried at 24 other places. Another learned potential climbed from 32 copies of the lowest tops. DFT tried 2 of the lowest paths, and a lower one may exist. Moves between sites and conformers are taken to be faster than the step. One calculator jumped between all these structures, which is the likely cause of any warning on its trajectory's energy.", "known_errors": ["Against 15 barriers of small molecules on Ru, Rh, Ir and NiAl, derived from measurements (three are those of functionals that match molecular beams, one of them RPBE), the mean absolute error was 0.41 eV (46% of the mean size) in rev-vdW-DF2, 0.50 (55%) in r²SCAN+rVV10, 0.35 (39%) in optB88-vdW and 0.16 (18%) in RPBE. On average rev-vdW-DF2 put the 7 from the gas 0.56 eV (77%) too low, the 5 splittings on the surface 0.29 eV (31%) too low and the 3 recombinations 0.28 eV (22%) too high. In rev-vdW-DF2, 29 differences between them of over 0.2 eV (0.87 on average) were 58% off, and 86% had the right sign. So rev-vdW-DF2 missed our pass mark (0.2 eV and 25%, with differences under 50% off and 85% right in sign). RPBE met it. Trends between faces are barely tested. No measured case had a halogen, a precursor or a large ligand, or was on Mo or a silicide.", "In all 26 whole reactions that were checked against tabulated enthalpies (of metal halides, carbonyls and RuO₄), all four methods put the way from the gaseous precursor to the film too far uphill, by a mean 1.6 to 1.9 eV a molecule (47% to 57% of the mean size). Their spread doesn't show this error, and how it's shared among the steps is unknown.", "A random 162 steps were searched again on PET-MAD alone, about three times as hard and from another seed. In rev-vdW-DF2 its top was over 0.1 eV lower (about 14% of a typical barrier) in 24, and that much higher in 11. Only 10 of the lower ones were converged saddles that lead to the products, and those were at most 0.5 eV lower.", "As a test of the program alone, VASP made r²SCAN+rVV10 single points on the same structures for 1099 steps of smaller fragments without spin. Its barriers differed from our DFT code's by a mean 0.004 eV (0.6% of their mean size), and by at most 0.03."], "outcome": "On the lowest proposed path DFT couldn't converge this step's saddle, so the barrier is only an estimate, which may be too high or too low. The top is no stationary point: DFT relaxed it with its reacting coordinates held where PET-MAD's path was highest, and with springs on any other bond within the adsorbate that was about to part. ", "reaction_energy_eV": {"rev-vdW-DF2": 0.66, "r²SCAN+rVV10": 0.81, "optB88-vdW": 0.63, "RPBE": 0.41, "range": "0.40 eV, 64% of their mean size (0.18 eV without RPBE)", "signs": "agree"}, "in_rev-vdW-DF2": {"apart": {"Hf(N(CH3)2)*": "Hf to 3 Hf and 2 Si; N to 1 Hf", "H*": "H to 2 Hf", "Hf*": "Hf to 4 Hf and 2 Si", "HN(CH3)2*": "N to 1 Hf"}, "at_the_top": {"bonds_to_the_slab_Å": {"Hf1–Si(s)": [2.48, 2.74], "Hf1–Hf(s)": [3.05, 3.07, 3.17, 3.67], "N6–Hf(s)": [2.61]}, "own_bonds_Å": {"Hf1–C2": 2.69, "C2–N6": 1.47, "N6–C7": 1.48}, "bader_charge_e": 0.51, "bader_charges_e": {"Hf1": 0.59, "C2": 0.25, "N6": -1.05, "C7": 0.3}, "work_function_eV": {"clean": 4.4, "with_it": 2.87}, "d_band_centre_of_the_bonded_atoms_when_clean_eV": 1.42, "largest_move_of_a_slab_atom_Å": 0.45, "wavenumbers_cm-1": "52i 47 52 79 82 145 156 209 231 288 414 425 816 923 981 1043 1090 1147 1202 1344 1389 1401 1423 1434 1441 1471 2762 2832 2900 2915 2994 3036 3232"}}, "notes_on_the_results": {"doubts": ["The minimum just before the top, with the reactants side by side, lies 0.72 eV below them apart, so the barrier from there is that much higher."]}, "run_times": ["a search for a fragment's poses with the learned potential PET-MAD (58 atoms): 534 s on 16 vCPUs (AMD EPYC).", "a search for a step's saddles with the learned potential PET-MAD (59 atoms): 1,783 s on 16 vCPUs (Intel Xeon).", "rev-vdW-DF2 search for a saddle and its ends in our DFT code, with the learned potential PET-MAD choosing the steps, 2 runs (59 atoms): 674 to 3,099 s each on 16 vCPUs (AMD EPYC).", "rev-vdW-DF2 relaxation of a slab in our DFT code (48 atoms): 69 s on 16 vCPUs (Intel Xeon).", "rev-vdW-DF2 single point on a slab in our DFT code, with a search for lower electronic states, 3 runs (48 to 59 atoms): 46 to 818 s each on 16 vCPUs (AMD EPYC, Intel Xeon).", "r²SCAN+rVV10 single point on a slab in our DFT code, with a search for lower electronic states, 2 runs (48 to 59 atoms): 94 to 172 s each on 16 vCPUs (AMD EPYC).", "optB88-vdW single point on a slab in our DFT code, with a search for lower electronic states, 2 runs (48 to 59 atoms): 55 to 81 s each on 16 vCPUs (Intel Xeon).", "RPBE single point on a slab in our DFT code, with a search for lower electronic states, 2 runs (48 to 59 atoms): 33 to 51 s each on 16 vCPUs (AMD EPYC).", "searches for saddles and their ends with a learned potential, and not DFT (59 atoms): 31 s on one shared H100.", "rev-vdW-DF2 force constants of an adsorbate by finite differences in our DFT code, 2 runs (59 atoms): 430 to 905 s each on 16 vCPUs (AMD EPYC)."]}